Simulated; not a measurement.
{"formula": "Rb2Y2USe6", "space_group": "C2/m", "property": "band gap", "method": {"name": "HSE06, without phonons or spin–orbit coupling", "program": "dft", "known_error": "We have no test on such magnets, and in our tests on four magnetic dioxides of actinides HSE06 missed the measured gap by 0.3 eV on average."}, "notes": ["Whether the gap is direct is judged in the zone of the magnetic cell, which is twice as large as the crystal's primitive cell and folds its bands.", "Spin–orbit coupling, which is left out, splits a partly filled f shell, and may change this gap markedly.", "The remaining notes are on the crystal's structure and ground state.", "A partly filled 5f shell has several states in r²SCAN, and a calculation can end in one that is up to 0.1 eV per atom above the lowest, with another gap and another ranking of the magnetic orders.", "The ground state's moments on uranium are the spins alone, without the orbital moments that spin–orbit coupling brings. The real moments on uranium, and their order, may be quite different, or they may vanish.", "r²SCAN puts the filled 5f levels of uranium too high and the empty ones too low, so the real gap may be much wider than r²SCAN's.", "r²SCAN+rVV10 can choose the wrong magnetic order, or give one to a crystal that really has none."], "caution": "The crystal's structure or ground state is in some doubt; see the notes after the results.", "structure": {"cell": {"a": 7.183, "b": 12.446, "c": 8.416, "beta": 106.68}, "sites": [["Rb", "4g", 0, 0.1678, 0], ["Y", "4h", 0, 0.3332, 0.5], ["U", "2c", 0, 0, 0.5], ["Se", "4i", 0.2649, 0, 0.3054], ["Se", "8j", 0.2313, 0.1652, 0.6953]], "relaxed_in": "r²SCAN+rVV10", "starting_structure": "a calculated one from the Alexandria database"}, "values": {"band_gap_eV": 2.52, "gap_type": "indirect", "least_direct_gap_eV": 2.71, "band_gap_with_spin_orbit_eV": null}, "ground_state": {"method": "r²SCAN+rVV10", "program": "dft", "energy_above_hull_meV_per_atom": 5, "band_gap_eV": 0.83, "band_gap_with_spin_orbit_eV": 0.8, "magnetic_order": "antiferromagnetic", "kind_of_order_is_decided_in_this_method": false}, "notes_on_the_results": {"notes": ["HSE06 with spin–orbit coupling isn't set up here for magnets. The change that the coupling makes in r²SCAN+rVV10 would leave a gap of 2.49 eV, but what it does to this partly filled shell there needn't hold in HSE06.", "The remaining notes are on the crystal's structure and ground state.", "The magnetic order is undecided, since the lowest states are too close to rank with confidence. The spins lie 7.2 Å or more apart and hardly couple, so they would be paramagnetic at all but the lowest temperatures.", "The gap depends on the order: in r²SCAN+rVV10 and on the same k-points, another state, with a net moment of 2.0 μB per formula unit, has a gap that is 0.07 eV narrower."]}, "run_times": {"this_property": ["HSE06 single point with band energies, 2 runs (22 atoms, 12 k-points, bands at 6 k-points, spin-polarised): 39 to 74 min each on 32 vCPUs (Intel Xeon).", "PBEsol+U single point, 2 runs (22 atoms, 4 k-points, spin-polarised): 15 to 57 s each on 4 vCPUs (AMD EPYC).", "PBEsol+U single point (22 atoms, 4 k-points, spin-polarised): 2.1 min on 16 vCPUs (AMD EPYC).", "PBEsol+U search for the lowest filling of the orbitals (22 atoms, 4 k-points, spin-polarised, light settings): 5.3 min on 4 vCPUs (AMD EPYC).", "Together these used 61 vCPU-hours."]}}